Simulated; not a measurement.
{"formula": "Rb3Zn2F9", "space_group": "R-3c", "property": "orbital make-up of the electronic states", "method": {"name": "r²SCAN, with Löwdin's projections of the states", "program": "our DFT code", "known_error": "In our tests on 61 crystals, our DFT code and VASP agreed within 0.05 eV on a centre and 1 point on a share nine times in ten, but another choice of orbitals often changes a share by 10 to 60% of itself, and typically moves a centre by 0.1 eV, or by 0.3 for an early metal's d and 0.7 for a metal's p."}, "notes": ["Our DFT code projects the states on free atoms' orbitals, made orthogonal by Löwdin's method, and our own script averages over energy, so counts and shares are approximate.", "A shell's centre is the mean energy of the middle 80% of its filled states, over all its element's atoms, and its marks are the means around their 10% and 90% points. Its count includes its share of the bonds, so a formally empty shell has one too.", "What a shell has below the lowest energy that is counted, as in the 2s bands of N, O and F, is left out, so its count can be short.", "In our tests against measurement (in arXiv:1505.05245 and arXiv:2007.11150), r²SCAN put the d states of Zn and Cd 1.6 to 3.2 eV too high.", "Energies are from the Fermi level, and states are counted down to −12 eV, or −17 for Rb 4p and Zn 3d. A shell may have gaps between its marks, so its centre is a mean and needn't be a level. Weight in a distant band can pull a mark far out, and the centre too.", "Densities of states are of both spins, and are converged to about 5%, except beside narrow peaks and in dips. Those at the Fermi level are averaged over about 0.1 eV, so beside a steep edge they take in its tail.", "The empty d shell of Rb isn't projected on, though those of Ca, Sr and Ba are. So the other atoms' figures take in part of that weight, and can read up to about a fifth higher than they would beside one of those three.", "The rest of the states lies in shells that aren't named, such as most elements' outer s, or in no orbital, as between the atoms. Most metals' empty p shells aren't projected on, so their neighbours' counts and shares take in part of that weight.", "These states are calculated without spin–orbit coupling, which would split Rb 4p.", "The remaining notes are on the crystal's structure and ground state.", "Without a U, r²SCAN can turn an insulating oxide or halide with moments into a metal.", "r²SCAN can give a metal moments that are too large, or that the real one lacks, and can choose the wrong order."], "caution": "The crystal's structure or ground state is in some doubt; see the notes after the results.", "values": {"filled_shells": {"Rb 4p": {"electrons_per_atom": 6.0, "centre_eV": -6.97, "lower_mark_eV": -7.1, "upper_mark_eV": -6.6}, "Zn 3d": {"electrons_per_atom": 9.7, "centre_eV": -4.65, "lower_mark_eV": -5.5, "upper_mark_eV": -1.8}, "F 2p": {"electrons_per_atom": 5.7, "centre_eV": -1.76, "lower_mark_eV": -4.3, "upper_mark_eV": -0.8}}, "states_at_the_fermi_level_per_eV_per_atom": 0.7, "mean_states_per_eV_per_atom_in_ranges_from_the_fermi_level": {"−1.5 to 0 eV": 1.43, "−0.3 to 0 eV": 0.47, "0 to 0.3 eV": 0.46, "0 to 1.5 eV": 0.092}, "shares_at_the_fermi_level_percent": {"F 2p": 76, "Zn 3d": 23, "the rest": 1}, "states_at_the_fermi_level_per_eV_per_atom_of_its_element": {"Zn 3d": 1.11, "F 2p": 0.83}}, "structure": {"cell": {"a": 10.284, "c": 14.43}, "sites": [["Rb", "18e", 0.3416, 0, 0.25], ["Zn", "12c", 0, 0, 0.1525], ["F", "18e", 0.8576, 0, 0.25], ["F", "36f", 0.0012, 0.1627, 0.4078]], "relaxed_in": "r²SCAN", "starting_structure": "a calculated one from the Alexandria database"}, "ground_state": {"method": "r²SCAN", "program": "our DFT code", "energy_above_hull_meV_per_atom": 42, "magnetic_order": "ferromagnetic"}, "notes_on_the_results": {"notes": ["Within 1.5 eV of the Fermi level the density of states, per eV and atom and averaged over about 0.1 eV, is highest (2.67) at −1.10 eV. It stays above half of that from −1.63 to −0.68 eV, which reaches beyond those 1.5 eV. Within 1.5 eV of the Fermi level it is lowest (0.000) at the upper end of that range.", "The remaining notes are on the crystal's structure and ground state.", "The Zn ions lie on a symmetry axis and, by a rough count from the net moment, may have their d level partly filled. Uniform strains that split it led to no clearly lower state, but no run started from a Jahn–Teller distortion that alternates from ion to ion. So r²SCAN could have missed a gap that needs such a distortion, or an order of the orbitals or charges.", "The ground state's Fermi level lies about 0.1 eV below a gap of about 6.7 eV, with 4 holes between them for every 28 atoms."]}, "run_times": {"this_property": ["Our DFT code, r²SCAN single point with density of states (28 atoms, 5×5×5 k-mesh, 9×9×9 k-mesh for the density of states, spin-polarised): 2.9 min on 16 vCPUs (Intel Xeon)."]}}